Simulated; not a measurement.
{"formula": "CuMn3O8", "space_group": "R-3m", "property": "electric field gradients and quadrupole couplings", "method": {"name": "r²SCAN+U (U = 3 eV on Cu and 1.7 eV on Mn)", "program": "dft", "known_error": "In our tests on 74 crystals, none a known magnet or with a U, 83 quadrupole couplings lay typically 10% from the measured ones, but small ones can be far off, and in four salts with nearly degenerate d orbitals Fe's Mössbauer splittings were mostly 1.6 to 3 times too large."}, "notes": ["The gradients are for atoms at rest. Vzz is the tensor's principal value of largest size. A coupling is the size of eQVzz/h, for the isotope's tabulated quadrupole moment Q (Stone, IAEA, INDC(NDS)-0833, 2021). A site's number counts its element's sites in the structure's order.", "The remaining notes are on the crystal's structure and ground state.", "r²SCAN+U can choose the wrong magnetic order, or give one to a crystal that really has none."], "caution": "Some of these results are doubtful; see the notes after them.", "values": {"sites": {"Cu": {"Vzz_1e21_V_per_m2": 7.01, "asymmetry": 0.3, "Vzz_axis": "towards a neighbouring O", "isotope": "63Cu", "quadrupole_coupling_size_MHz": 37.3, "highest_NQR_line_MHz": 18.9}, "Mn": {"Vzz_1e21_V_per_m2": -3.2, "asymmetry": 0.8, "isotope": "55Mn", "quadrupole_coupling_size_MHz": 25.6, "highest_NQR_line_MHz": 6.98}, "O1": {"Vzz_1e21_V_per_m2": -3.79, "asymmetry": 0.02, "isotope": "17O", "quadrupole_coupling_size_MHz": 2.35, "highest_NQR_line_MHz": 0.704}, "O2": {"Vzz_1e21_V_per_m2": 8.6, "asymmetry": 0.48, "isotope": "17O", "quadrupole_coupling_size_MHz": 5.32, "highest_NQR_line_MHz": 1.53}}}, "structure": {"cell": {"a": 5.685, "c": 14.115}, "sites": [["Cu", "3a", 0, 0, 0], ["Mn", "9d", 0.5, 0, 0.5], ["O", "6c", 0, 0, 0.2356], ["O", "18h", 0.1491, 0.8509, 0.0904]], "relaxed_in": "r²SCAN+U (U = 3 eV on Cu and 1.7 eV on Mn)", "starting_structure": "a calculated one from the Alexandria database"}, "ground_state": {"method": "r²SCAN+U", "program": "dft", "energy_above_hull_meV_per_atom": 176, "magnetic_order": "antiferromagnetic"}, "notes_on_the_results": {"notes": ["By Löwdin's projections, Cu's d orbitals hold 9.07 electrons, and dxy + dx²−y² − (dxz + dyz)/2 − dz² is +0.21, with z along the axis of Vzz. These counts move charge from anions to cations, so they compare only between sites with like neighbours, and to about 0.03 electron. A positive imbalance makes Vzz more positive, but uneven p orbitals, which aren't counted, often outweigh it.", "At Mn, O1 and O2, a coarser mesh of k-points may change the gradient by up to a quarter, or by 0.04 × 10²¹ V/m² where it is small.", "The gradients are those of the magnetic state, whose order, uneven filling of the orbitals or slight distortion can give a site a gradient or an asymmetry that the structure's symmetry forbids. Where it makes a site's atoms differ, the largest is given. Vzz runs from −3.20 to −1.86 at Mn, from −3.79 to −3.64 at O1 and from +4.69 to +8.60 at O2. An NQR line leaves out the hyperfine field of that order, which would split it.", "Where the asymmetry is near 1, Vzz's sign and axis say little.", "The remaining notes are on the crystal's structure and ground state.", "Another structure of this formula, one from the Materials Project in space group R-3m too but with its atoms arranged differently, lies 6 meV per atom below the crystal.", "In its magnetic order, a distortion strains the crystal by up to 1.2% and shifts atoms by up to 0.05 Å, which is averaged out in the structure that is given.", "The electrons with a U may settle in several states, and this is the lowest that a search found in this cell.", "The crystal comes out as a metal with its U, which suits insulators: a U favours moments, and an order of charges or orbitals that would open a gap can be missed."]}, "run_times": {"this_property": ["r²SCAN+U single point with electric field gradients, 2 runs (24 atoms, spin-polarised): 2.4 min (375 k-points) and 5.0 min (726 k-points) on 16 vCPUs (AMD EPYC).", "r²SCAN+U single point (24 atoms, 392 k-points, spin-polarised): 3.3 min on 16 vCPUs (AMD EPYC).", "Together these used 2.8 vCPU-hours."]}}